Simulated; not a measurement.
{"formula": "LiBaF3", "space_group": "Pm-3m", "property": "pair of antisites", "of": {"defect": "Ba and Li on each other's sites", "ends_as": "another defect, in which an exchanged atom lies far from the site that it was given", "charge": 0}, "method": {"name": "r²SCAN supercell, relaxed in a fixed cell", "program": "dft", "known_error": "It wasn't checked against measurement; in our tests larger cells changed it by up to 0.52 eV, and may change it by more where the two atoms aren't neighbours or leave their sites."}, "notes": ["Two nearby atoms of unlike elements, from among Ba and Li, were exchanged in a supercell of 80 atoms that repeats every 11.3 Å, and all atoms were relaxed in the fixed cell.", "Only the neutral defect was calculated, though in a crystal with a gap a charged one may cost less.", "The remaining notes are on the crystal's structure and ground state.", "The gap of a halide in r²SCAN is typically 25 to 35% too narrow, by our tests."], "structure": {"cell": {"a": 3.982}, "sites": [["Li", "1a", 0, 0, 0], ["Ba", "1b", 0.5, 0.5, 0.5], ["F", "3d", 0.5, 0, 0]], "relaxed_in": "r²SCAN", "starting_structure": "a calculated one from the Materials Project"}, "values": {"energy_to_exchange_two_nearby_atoms_eV": 6.4}, "ground_state": {"method": "r²SCAN", "program": "dft", "energy_above_hull_meV_per_atom": 0, "magnetic_order": "none"}, "notes_on_the_results": {"notes": ["The cheapest pair that stays exchanged is Ba–Li (6.60 Å), whose exchange takes 6.40 eV.", "The exchanged Li ends 1.1 Å from the site that it was given, so the energy is that of what the swap turns into, and not of a plain pair of antisites. The distances that shorten by 0.4 Å or more, to under 3.6 Å, are 1 Li–Li from 3.45 to 2.43 Å, 1 Ba–Li from 3.98 to 3.26 Å, 1 F–Li from 2.82 to 1.84 Å, 1 Ba–Li from 3.98 to 3.41 Å, 2 F–Li from 2.82 to 1.97 Å, 1 F–Li from 2.82 to 2.06 Å and 7 more, which may include new bonds. In all, 1 Li and 2 F move by 1.0 to 1.2 Å.", "The crystal's gap in r²SCAN is 7.40 eV, and the swap leaves no level deep in it, and no free electrons or holes. Its filled levels lie up to about 0.2 eV above the valence band.", "One Ba lies 6.6 Å away, about as far as the supercell reaches, yet its bond to one F, which is 4.9 Å from the defect, goes from 2.82 to 2.69 Å. So the distortion may be that of the defect and its copies together, and a lone one's may differ. A learned potential (PET-OMat) gave DFT its first guess. It also pushed the atoms around this pair to look for other minima, and the lowest that it reached in that way led DFT to the form that counts. Also relaxed: Ba–Li (6.60 Å) from its first guess, 0.25 eV higher. Ba–Li (3.45 Å) doesn't count, since on relaxing one of the two atoms goes back to its own site. But the exchange of Ba–Li (3.45 Å) then leaves another defect, with an atom of Li 1.4 Å from the nearest Li site. That takes only about 3.4 eV, on the relaxation's k-points and with no further check, so the crystal may disorder more easily than its swap suggests."]}, "run_times": {"this_property": ["The learned potential PET-OMat, relaxations of a supercell with an antisite pair, 2 runs (80 atoms, 1 defect position): 63 to 66 s each on 16 vCPUs (AMD EPYC).", "r²SCAN relaxation in a fixed cell, 4 runs (80 atoms, 2×2×2 k-mesh): from 13 s (4 steps) to 39 s (19 steps) on 16 vCPUs (AMD EPYC), summing to 2.0 min.", "r²SCAN single point, 7 runs (80 atoms): from 20 s to 43 s (both of those: 2×2×2 k-mesh, spin-polarised) on 16 vCPUs (AMD EPYC), summing to 3.2 min.", "r²SCAN single point (5 atoms, 256 k-points): 5 s on 4 vCPUs (AMD EPYC).", "r²SCAN single point (5 atoms, 128 k-points): 3 s on 4 vCPUs (AMD EPYC).", "Together these used 2.0 vCPU-hours.", "Its runs, timed or not, include those on the perfect crystal."]}}